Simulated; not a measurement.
{"property": "binding of a point defect to a dislocation", "host": "AlAs", "host_structure": "zinc-blende", "dislocation": "30° Shockley partial", "burgers_vector": "1/6⟨112⟩, 2.32 Å long", "line": "⟨110⟩", "glide_plane": "{111}", "core": "Al core", "form": "glide set, with its core atoms paired along the line", "defect": "Zn in place of Al", "series": ["Substitutes for Al, and its vacancy, at the 30° Shockley partial (Al core) in AlAs, by defect", "Zn in place of Al at the dislocations of AlAs, by dislocation"], "definition": "The defect's energy in the perfect crystal less that at its best place found at the core, each over the same cell without it, so that a positive value means attraction. The defect is defined by the atoms added and removed, and may take any shape. The main value has the Fermi level at the middle of each method's own gap, and on each side the charge that HSE06 makes stable there, among those found. The cores' own bands keep their filling.", "cell": "A periodic cell of 576 atoms, 16.1 Å long along the line, has two straight dislocations of opposite sign, joined by a ribbon of intrinsic stacking fault. Each lies 19 Å from the nearest other, and the cell was strained to cancel its mean stress, except along the line. The two cores are chemically unlike, and can carry opposite charges, which shifts each one's electrostatic potential. One dislocation takes the defect.", "method": "Plane-wave PAW DFT in our DFT code, at 0 K, with no vibrations or spin–orbit coupling. Every run has a cutoff of 330 eV (the middle of its fade, and below the program's default for many elements), with our DFT code's larger frozen core for As, and Gaussian smearing of 0.01 eV. r²SCAN relaxed the structures, at its own lattice. The values in HSE06 and a dielectric-dependent r²SCAN hybrid (12.1% exact exchange, which is 1/ε∞ in r²SCAN) are single points on those. Each supercell's energy follows our DFT code's search for lower electronic states, magnetic ones included. The reference is a perfect supercell of 576 atoms with the same length along the line. Forces are under 0.02 eV/Å, at the k-point (¼, ¼, ¼). Charged cells have Kumagai and Oba's correction, with r²SCAN's static permittivity (a mean of 10.3), and the two cells are aligned by the potential at the atoms farthest from the cores. A charge counts only where our own test finds its carriers bound to the defect, and not spread through the cell or along a core. A carrier that only a hybrid's own relaxation would trap is missed.", "search": "At the core the learned potential PET-MAD made 62 relaxations, from unlike sites and from random leaps. At each charge of the main search another learned potential relaxed 41 starts. DFT relaxed 29 structures: the lowest of those and some sites picked for their strain or bonding, and at other charges its own lowest and some with a bond opened, and some for their likeness to the crystal's best. The perfect crystal was searched likewise, with 6 in DFT.", "known_errors": "This kind of calculation missed its small check against measurements. In Si, r²SCAN binds neutral O 44% and neutral B 90% more strongly than measured, and neutral Au 53% more weakly, though measurements average over sites. A weaker check of sites, mostly against images of nitride alloys, passed with 9 of 10: in eight cases in GaN, AlN and diamond (four from one experiment) r²SCAN puts the solute on the observed side of the core, as its size alone would, and in GaN it picks the dislocation that gathers more Al, but not the one that gathers more Mg. Binding energies in other hosts, and the charge levels, are unchecked. In 15 repeats, a cell with 1.8 times the atoms changed r²SCAN's binding by 0.025 eV (3%) on average, and by up to 0.08 eV (20%) for a charged dopant in GaAs. In 5, a longer line changed it by 0.016 eV (1%) on average. In 29 random cases, two searches from different seeds, one twice as wide and neither with exchanges of atoms, gave main values within 0.05 eV in 25. For a vacancy and an interstitial in SiC they differed by 0.6 and 0.7 eV (19 and 66%). In 6 cases the energy at some charge differed by over 0.1 eV, so the other charges and the levels are less sure. On 67 bindings in 14 semiconductors, r²SCAN in VASP differed by 0.024 eV (2%) on average, and at most by 0.18 eV (43%), for Cu in InP. That leaves out five in which VASP ended in another spin state, and those in which it gave no value. In 58 tests of r²SCAN, PBEsol and RPBE on small cells, these settings gave forces within 0.5% of those at 600 eV with the default cores.", "doubts": ["A charged defect's binding here includes the electrostatic potential of a charged line, which depends on the distance to the other core, and in a real crystal on its screening."], "charge": {"at_the_core": 1, "in_the_perfect_crystal": -1}, "binding_energy_eV": {"r²SCAN": 0.68, "HSE06": 0.81, "dielectric-dependent r²SCAN hybrid": 0.8}, "agreement": "All find attraction. They span 0.13 eV, or 17% of their mean size.", "by_charge": {"+3": {"r²SCAN at the core": "3 As at 2.37–2.38 Å, 0.0 μB, but not stable while the clean core is neutral, so the core itself may hold these carriers", "r²SCAN in the perfect crystal": "not calculated"}, "+2": {"r²SCAN at the core": "3 As at 2.37–2.38 Å, 1.0 μB, but not stable while the clean core is neutral, so the core itself may hold these carriers", "r²SCAN in the perfect crystal": "not calculated"}, "+1": {"r²SCAN at the core": "3 As at 2.37–2.38 Å, 0.0 μB", "r²SCAN in the perfect crystal": "leaves holes in a band"}, "0": {"r²SCAN at the core": "3 As + 1 Al at 2.39–2.88 Å, 1.0 μB", "r²SCAN in the perfect crystal": "4 As at 2.44–2.47 Å, 0.9 μB", "binding_eV": {"r²SCAN": 1.01}}, "−1": {"r²SCAN at the core": "4 As at 2.47–2.53 Å, 0.0 μB", "r²SCAN in the perfect crystal": "4 As at 2.45 Å, 0.0 μB", "binding_eV": {"r²SCAN": -0.03, "HSE06": -0.01}}}, "charge_levels": {"about": "Transitions between the charges that count, in eV above the perfect crystal's valence edge, so with no shallow, hydrogen-like ones. HSE06 has only the charges that r²SCAN makes stable in or near its gap, at the core or in the crystal. The core's are given only within the window in which the clean core stays neutral, as judged by the clean array's bands and by opening a bond to trap two carriers.", "r²SCAN": {"crystal's_gap": 1.81, "in_the_perfect_crystal": {"0/−1": 0.1}, "window": [0.69, 1.4], "at_the_core": {"+1/−1": 1.26}, "binding_eV_with_the_Fermi_level_at_the_window's_ends": [1.11, -0.03]}, "HSE06": {"crystal's_gap": 2.09, "in_the_perfect_crystal": {"0/−1": 0.12}, "window": [0.86, 1.83], "at_the_core": {"+1/−1": 1.46}, "binding_eV_with_the_Fermi_level_at_the_window's_ends": [1.18, -0.01]}}, "by_place": {"about": "r²SCAN's binding at each unlike place that it relaxed, with the charge −1 there and in the perfect crystal. It leaves out 4 where the defect didn't hold that charge or the other dislocation changed, which may be lower.", "columns": ["x from the core's middle (Å)", "y", "the clean site's volume (% over the crystal's)", "nearest atoms", "binding (eV)"], "rows": [[-9.8, -9.5, 0.1, "4 As at 2.45–2.46 Å", -0.02, "between the dislocations"], [1.9, -2.9, 3.7, "4 As at 2.47–2.53 Å", -0.03], [1.9, -2.9, 4.5, "4 As at 2.47–2.53 Å", -0.03], [-1.7, -2.9, 2.2, "4 As at 2.43–2.55 Å", -0.06], [-3.1, 0.4, -0.5, "4 As at 2.44–2.46 Å", -0.19], [-1.0, 3.7, -2.2, "4 As at 2.40–2.44 Å", -0.27], [-1.0, 3.8, -4.9, "4 As at 2.42–2.46 Å", -0.34], [0.0, 0.6, 1.9, "3 As + 1 Al at 2.42–2.52 Å", -0.39]]}, "structures_in_r²SCAN": {"about": "Of the main states. Atoms are given in Å from the guest, with z along the line, and at the core y normal to {111}. The crystal's nearest neighbours are 2.46 Å apart. A Löwdin charge depends on its basis, and suits only a comparison of the two places.", "clean_core": {"period_ang": 8.03, "in_8.03_ang_of_line": {"rings_of_3_4_5_or_7_atoms": {"5": 3}, "atoms_without_their_four_usual_neighbours": {"Al bonded to 1 Al and 3 As": 2}}, "shortest_and_longest_bonds_ang": {"Al–As": [2.41, 2.56], "Al–Al": [2.59, 2.59]}, "least_and_greatest_bond_angle_deg": [87, 128]}, "at_the_core": {"ang_from_the_core's_middle": 0.6, "side": "the extra half-plane's (compressed)", "clean_site's_Voronoi_volume_percent_over_the_crystal's": 1.9, "clean_site's_neighbours": {"Al": 1, "As": 3}, "electron's_potential_energy_at_the_clean_site_over_the_far_atoms'_eV": 0.93, "nearest_atoms": "3 As at 2.37–2.38 Å", "ang_off_its_site": 0.75, "host_atoms_that_moved_over_0.3_bonds": 0, "Lowdin_charge_e": 1.2, "moment_added_to_the_cell_muB": 0.0, "charge_correction_eV": 0.07, "atoms": ["Zn 0.00 0.00 0.00", "As 2.06 -1.09 -0.46", "As 0.01 2.37 0.09", "As -2.07 -1.07 0.50", "Al -3.19 -0.23 -1.57", "Al 3.22 -0.22 1.55", "Al -1.13 3.12 -1.90", "Al 2.30 3.12 -0.12", "Al -1.17 3.14 2.08", "Al -1.83 -3.50 0.77", "Al 1.80 -3.52 -0.77", "Al 3.28 -0.23 -2.38", "Al -0.03 0.01 4.06", "Al -3.28 -0.22 2.44", "As -1.97 -1.02 -3.56", "As 2.04 -1.08 3.56", "As -3.39 2.22 -1.73"]}, "in_the_perfect_crystal": {"nearest_atoms": "4 As at 2.45 Å", "ang_off_its_site": 0.0, "host_atoms_that_moved_over_0.3_bonds": 0, "Lowdin_charge_e": 1.26, "moment_added_to_the_cell_muB": 0.0, "charge_correction_eV": 0.08, "atoms": ["Zn 0.00 0.00 0.00", "As 1.16 -0.82 2.00", "As 1.16 -0.82 -2.00", "As 0.00 2.45 0.00", "As -2.31 -0.82 0.00", "Al 0.02 -0.02 3.99", "Al 2.28 3.28 0.00", "Al -2.33 -3.25 0.00", "Al 3.45 -0.02 2.02", "Al -1.14 3.28 1.98", "Al 0.02 -0.02 -3.99", "Al 1.16 -3.25 2.02", "Al -1.14 3.28 -1.98", "Al 3.45 -0.02 -2.02", "Al -3.47 -0.02 1.98", "Al 1.16 -3.25 -2.02", "Al -3.47 -0.02 -1.98"]}}, "run_times": ["r²SCAN relaxation of the host alone in the dipole's cell, with a search for lower electronic states, in our DFT code (576 atoms): 28 s on one H100.", "a search of a defect's sites and shapes, with the learned potential PET-MAD, 2 runs (576 atoms): 162 to 216 s each on 16 vCPUs (AMD EPYC, Intel Xeon).", "r²SCAN relaxation of the defect in the dipole's cell, with a search for lower electronic states, in our DFT code, 29 runs (576 atoms): 27 to 151 s each on one H100.", "relaxations with a learned potential, and not DFT, 8 runs (576 atoms): 3 to 9 s each on one shared H100.", "r²SCAN relaxation of the host after the guest has left, in the dipole's cell, with a search for lower electronic states, in our DFT code (576 atoms): 52 s on one H100.", "HSE06 single point of the defect in the dipole's cell, with a search for lower electronic states, in our DFT code, 4 runs (576 atoms): 49 to 51 s each on one H100.", "HSE06 single point of the host alone in the dipole's cell, with a search for lower electronic states, in our DFT code (576 atoms): 48 s on one H100.", "r²SCAN relaxation of carriers that the clean core traps, in the dipole's cell, with a search for lower electronic states, in our DFT code, 2 runs (576 atoms): 27 to 141 s each on one H100.", "HSE06 single point of carriers that the clean core traps, in the dipole's cell, with a search for lower electronic states, in our DFT code (576 atoms): 49 s on one H100.", "dielectric-dependent r²SCAN hybrid single point of the defect in the dipole's cell, with a search for lower electronic states, in our DFT code (576 atoms): 70 s on one H100.", "dielectric-dependent r²SCAN hybrid single point of the host alone in the dipole's cell, with a search for lower electronic states, in our DFT code (576 atoms): 67 s on one H100.", "r²SCAN relaxation of the host alone in the perfect supercell, with a search for lower electronic states, in our DFT code (576 atoms): 24 s on one H100.", "r²SCAN relaxation of the defect in the perfect supercell, with a search for lower electronic states, in our DFT code, 6 runs (576 atoms): 28 to 52 s each on one H100.", "HSE06 single point of the defect in the perfect supercell, with a search for lower electronic states, in our DFT code, 2 runs (576 atoms): 50 to 63 s each on one H100.", "HSE06 single point of the host alone in the perfect supercell, with a search for lower electronic states, in our DFT code (576 atoms): 50 s on one H100.", "dielectric-dependent r²SCAN hybrid single point of the defect in the perfect supercell, with a search for lower electronic states, in our DFT code (576 atoms): 72 s on one H100.", "dielectric-dependent r²SCAN hybrid single point of the host alone in the perfect supercell, with a search for lower electronic states, in our DFT code (576 atoms): 72 s on one H100."]}